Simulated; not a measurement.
{"formula": "Cu2MnSn", "space_group": "Fm-3m", "property": "surface energy and work function", "of": {"face": "(1 0 0)", "termination": "half a plane of Cu, with MnSn at 1.55 Å beneath it as cut"}, "method": {"name": "r²SCAN on a slab", "program": "dft", "known_error": "In our r²SCAN tests on four faces of Fe and Ni, work functions were 0.25 to 1.0 eV too low, and Fe's mean surface energy matched measurement; other magnets' are untested."}, "notes": ["The slab was started in the crystal's magnetic order, and no other was tried at the face.", "The surface stress is rough: in our test on one face of a metal, it went from 0.8 to 1.9 N/m with the mesh and the thickness.", "The moments are sizes, for each element's outermost atoms, however deep those lie. Each is within a sphere whose radius is about 0.4 of its atom's shortest bond, so a change in that bond at the face changes the value by that alone.", "The cut leaves half of one plane on each side, and a face that ends in a whole plane can have very different values.", "The cut breaks 20.8 Cu–Cu (3.10 Å), 20.8 Cu–Mn (2.68 Å), 20.8 Cu–Sn (2.68 Å) and 10.4 Mn–Sn (3.10 Å) bonds per nm², for the two new faces together.", "The slab is bare and stoichiometric. A learned potential (PET-OMat) chose its cut and starting positions, from which r²SCAN relaxed it, with its middle held. A reconstruction may have been missed, and no other thickness was tried.", "The values leave out spin–orbit coupling.", "The remaining notes are on the crystal's structure and ground state.", "r²SCAN can give a metal moments that are too large, or that the real one lacks, and can choose the wrong order."], "caution": "Some of these results are doubtful; see the notes after them.", "structure": {"cell": {"a": 6.2}, "sites": [["Cu", "8c", 0.25, 0.25, 0.25], ["Mn", "4a", 0, 0, 0], ["Sn", "4b", 0.5, 0.5, 0.5]], "relaxed_in": "r²SCAN", "starting_structure": "a measured one from the Crystallography Open Database", "slab": {"atoms": 32, "thickness_A": 12.4, "surface_cell": {"a": 4.38, "b": 8.77, "gamma": 90.0}}}, "values": {"surface_energy_J_per_m2": 0.92, "work_function_eV": 4.31, "tensile_surface_stress_averaged_over_directions_N_per_m": 1.4, "outer_atoms_move_out_from_slab_middle_A": {"Cu": {"least": -1.85, "greatest": -0.59}}, "moment_within_spheres_of_topmost_atoms_μB": {"Mn": 4.03}, "their_moment_within_spheres_in_the_crystal_μB": {"Mn": 3.98}}, "ground_state": {"method": "r²SCAN", "program": "dft", "energy_above_hull_meV_per_atom": 71, "magnetic_order": "ferromagnetic"}, "notes_on_the_results": {"notes": ["Relaxing forms new Cu–Cu bonds of 2.53 Å in place of severed ones.", "It moves Cu atoms by up to 2.7 Å, so the values are of a face that has rearranged, and may no longer end as it was cut."]}, "run_times": {"this_property": ["The learned potential PET-OMat, first guess at the structure, which DFT may not use (4 atoms): 7 s on 4 vCPUs (AMD EPYC).", "The learned potential PET-OMat, screening and relaxations of candidate slabs, 3 runs (at most 96 atoms): from 32 s (1 face) to 2.3 min (8 faces) on 16 vCPUs, summing to 3.4 min.", "r²SCAN relaxation in a fixed cell (20 atoms, 54 k-points, spin-polarised, cell with vacuum, 5 steps): 91 s on 4 vCPUs (AMD EPYC 9R45).", "r²SCAN relaxation in a fixed cell (32 atoms, 45 k-points, spin-polarised, cell with vacuum, 4 steps): 92 s on 16 vCPUs (AMD EPYC).", "r²SCAN single point, 3 runs (spin-polarised): from 1.9 min (20 atoms, 117 k-points, cell with vacuum) to 4.3 min (8 atoms, 1,911 k-points) on 4 vCPUs, summing to 8.2 min.", "r²SCAN single point (32 atoms, 91 k-points, spin-polarised, cell with vacuum): 6 s on one H100 GPU.", "r²SCAN relaxation in a fixed cell, 2 runs (spin-polarised, cell with vacuum): 18 s (12 atoms, 81 k-points, 6 steps) and 34 s (24 atoms, 45 k-points, 4 steps) on 16 vCPUs (AMD EPYC).", "r²SCAN single point, 3 runs (spin-polarised): from 12 s (12 atoms, 169 k-points, cell with vacuum) to 54 s (24 atoms, 104 k-points, cell with vacuum) on 16 vCPUs (AMD EPYC), summing to 1.9 min.", "r²SCAN single point (4 atoms, 3,211 k-points, spin-polarised): 1.7 min on 4 vCPUs (Intel Xeon).", "Together these used 2.8 vCPU-hours and 6 s of an H100.", "These runs were for 4 cuts of its faces together."]}}